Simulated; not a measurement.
{"formula": "VPdB", "space_group": "Cmcm", "property": "plasma frequency and Fermi velocity", "method": {"name": "r²SCAN", "program": "The DFT code and BoltzTraP2 26.3.1", "known_error": "In our tests on 28 metals, its plasma frequencies missed the measured ones by 13% in the median and were mostly too high, most of all in the magnets Fe and FeSn, at 1.7 and 2.6 times the measured."}, "notes": ["BoltzTraP2 interpolated the bands from 9756 irreducible k-points. The sums over the Fermi surface are at 300 K, without spin–orbit coupling. The plasma frequency is Drude's, unscreened. All electrons are taken to have one mean free path λ, which isn't calculated. Correlations that make electrons heavier are left out."], "values": {"plasma_frequency_eV": 5.05, "rms_fermi_velocity_1e5_m_per_s": 3.97, "resistivity_times_mean_free_path_1e-16_ohm_m2": 8.67, "lowest_plasma_frequency_eV": 2.74, "highest_plasma_frequency_eV": 5.91, "resistivity_times_mean_free_path_along_best_axis_1e-16_ohm_m2": 6.28, "resistivity_times_mean_free_path_along_worst_axis_1e-16_ohm_m2": 26.6}, "structure": {"cell": {"a": 3.069, "b": 14.609, "c": 2.956}, "sites": [["V", "4c", 0, 0.0796, 0.25], ["Pd", "4c", 0, 0.3116, 0.25], ["B", "4c", 0, 0.4693, 0.25]], "relaxed_in": "r²SCAN", "starting_structure": "a calculated one from the Alexandria database"}, "ground_state": {"method": "r²SCAN", "program": "dft", "energy_above_hull_meV_per_atom": 74, "magnetic_order": "none"}, "notes_on_the_results": {"notes": ["The plasma frequency is 5.91 eV along a, 5.84 along c and 2.74 along b, with a root mean square of 5.05. On their own k-mesh, these sums have 0.68 states per eV and atom at the Fermi level.", "The resistivity times λ is 6.28 × 10⁻¹⁶ Ω m² along a, 6.70 along c and 26.6 along b, with a harmonic mean of 8.67."]}, "run_times": {"this_property": ["r²SCAN single point with band energies, 5 runs (6 atoms, 640 k-points): from 9 s (bands at 216 k-points) to 17 s (bands at 320 k-points) on 4 vCPUs (AMD EPYC), summing to 62 s.", "r²SCAN single point with band energies, 10 runs (6 atoms, 640 k-points): from 8 s (bands at 528 k-points) to 14 s (bands at 1,626 k-points) on 16 vCPUs, summing to 1.7 min.", "BoltzTraP2, band interpolation and Boltzmann transport, 3 runs (6 atoms, 6 bands): from 5 s (216 irreducible k-points) to 12 s (1,368 irreducible k-points) on 4 vCPUs (Intel Xeon), summing to 24 s.", "BoltzTraP2, band interpolation and Boltzmann transport, 2 runs (6 atoms, 6 bands): 65 s (3,565 irreducible k-points) and 5.9 min (9,756 irreducible k-points) on 32 vCPUs (AMD EPYC).", "Together these used 4.3 vCPU-hours."]}}